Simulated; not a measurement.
{"title": "Mo dissolved in WC", "series": ["Guests in WC, between the sites", "Guests in WC, on the W site", "Mo in conducting carbides, between the sites", "Mo in conducting carbides, on a metal's site"], "method": "Plane-wave PAW DFT in our DFT code, in a neutral periodic cell of the ideal crystal, of fixed size, at 0 K, with no zero-point energy or spin–orbit coupling. The learned potential PET-OMat-S 1.0 proposed starting structures, and gives none of the values. r²SCAN relaxed them with quicker settings: a 2×2×2 k-mesh, a smearing of 0.2 eV, coarser grids, larger cores for a host's late metals, and plane waves that fade out around 390 eV. r²SCAN's energies are single points at those structures, on a 6×6×6 mesh (interpolated from a coarser one) with that cutoff at 450 eV and a search for lower electronic and magnetic states, and are extrapolated from a smearing of 0.1 eV to none. PBEsol, RPBE and optB86b-vdW gave single points on the coarse mesh, with spin only where r²SCAN has moments and with those structures stretched to each one's own lattice, and take r²SCAN's correction for the mesh.", "definitions": "A solution energy is that of putting one guest atom in the crystal, and is positive where that costs energy. The guest comes from body-centred cubic Mo. A removed host atom goes to a reservoir at either of two limits. Each is where the host meets that pure element (body-centred cubic W; diamond) or, if that comes first, where the other element's vacancies cost nothing. Each method has its own limits, which are named as in r²SCAN. These are outer bounds, which ignore antisites, the host's other compounds and any that the guest would form. A relaxation volume is by how much the defect would swell the crystal at a fixed shape (which the bulk modulus also assumes), from the cell's pressure. The strain energy is roughly what that swelling would take off the solution energy, and hasn't been taken off. A route's highest saddle includes the making of any vacancy, and so is its activation energy in equilibrium, along its easiest direction. Routes and sites that aren't listed aren't compared, and may be lower.", "known_errors": "These solution energies haven't been checked against measurements. Interstitials' barriers in compounds haven't been checked against measurements. In compounds, activation energies were on average 51% off the measured ones, and 9 of 10 were too high. That misses our mark for the values. In tests, a final mesh 1.6 times as dense moved 9 solution energies by 0.03 eV on average (0.9% of their size, and 0.06 eV at most). Cells of twice the size moved 15 solution energies by 0.05 eV on average (1.4% of their size, and 0.19 eV at most). VASP in our DFT code's place moved 9 solution energies by 0.01 eV on average (0.3% of their size, and 0.03 eV at most).", "host": {"name": "WC", "structure": "WC type", "space_group": "P-6m2 (187)", "r²SCAN lattice constants, Å": [2.913, 2.913, 2.836], "r²SCAN bulk modulus, GPa": 404, "supercell": "128 sites, at least 11.34 Å from their images", "formation energy, eV per atom": {"r²SCAN": -0.23, "PBEsol": -0.25, "RPBE": -0.2, "optB86b-vdW": -0.25}, "r²SCAN mean Bader charges, e": {"W": 1.49, "C": -1.49}, "r²SCAN chemical potentials, in eV from the pure elements'": {"W-rich": {"W": 0.0, "C": -0.46}, "C-rich": {"W": -0.46, "C": 0.0}}}, "sites": {"on the W site": {"solution energy, eV": {"against pure W": {"r²SCAN": 0.04, "PBEsol": 0.04, "RPBE": 0.04, "optB86b-vdW": 0.04}, "W-rich": {"r²SCAN": 0.04, "PBEsol": 0.04, "RPBE": 0.04, "optB86b-vdW": 0.04}, "C-rich": {"r²SCAN": -0.42, "PBEsol": -0.45, "RPBE": -0.36, "optB86b-vdW": -0.45}}, "agreement": "r²SCAN, PBEsol, RPBE and optB86b-vdW put its value against pure W from 0.04 to 0.04 eV.", "in r²SCAN": {"guest's nearest atoms' distances, Å": {"C": [2.2, 2.2, 2.2, 2.2, 2.2, 2.2], "W": [2.83, 2.83]}, "guest's Bader charge, e": 1.33, "guest's Bader volume, Å³": 11.1, "guest's moment, μB": 0.0, "relaxation volume, Å³": -0.2, "those distances in the perfect crystal, Å": {"C": [2.2, 2.2, 2.2, 2.2, 2.2, 2.2], "W": [2.84, 2.84]}, "guest's distance from the site, Å": 0.0, "largest move of a host atom, Å": 0.01, "strain energy of the fixed cell, eV": 0.0, "atoms around the guest (x y z from it, Å)": "C 1.46 -0.84 1.42; C 1.46 -0.84 -1.42; C 0.00 1.69 1.42; C 0.00 1.69 -1.42; C -1.46 -0.84 -1.42; C -1.46 -0.84 1.42; W 0.00 0.00 -2.83; W 0.00 0.00 2.83; W -1.45 2.52 0.00; W 1.45 2.52 0.00; W -2.91 0.00 0.00; W -1.46 -2.52 0.00; W 2.91 0.00 0.00; W 1.46 -2.52 0.00"}}, "added, as an interstitial": {"solution energy, eV": {"r²SCAN": 11.41, "PBEsol": 11.0, "RPBE": 10.89, "optB86b-vdW": 11.01}, "agreement": "r²SCAN, PBEsol, RPBE and optB86b-vdW put it from 10.89 to 11.41 eV, a spread of 5% of r²SCAN's value.", "in r²SCAN": {"form": "The guest lies off the sites, 0.9 Å from the nearest. Empty or shared site: C (0.9 Å from the guest). An atom of C (2.2 Å from the guest) lies off the sites, 1.57 Å from an atom of C.", "guest's nearest atoms' distances, Å": {"C": [2.16, 2.22, 2.23], "W": [2.32, 2.32, 2.35, 2.35]}, "guest's Bader charge, e": 0.24, "guest's Bader volume, Å³": 12.0, "guest's moment, μB": 0.0, "relaxation volume, Å³": 19.2, "atoms around the guest (x y z from it, Å)": "C 2.10 -0.53 0.00; C -0.69 -2.10 0.00; C -2.17 0.50 0.00; W -0.81 1.50 -1.58; W -0.81 1.50 1.58; W 0.83 -1.46 -1.64; W 0.83 -1.46 1.64; W -2.16 -1.21 -1.43; W -2.16 -1.22 1.43; W 2.17 1.31 -1.44; W 2.17 1.31 1.44; C 0.76 0.47 -2.87; C 0.76 0.47 2.87; C 2.32 -2.09 0.00; C -0.72 3.06 0.00", "strain energy of the fixed cell, eV": 0.35}}}, "compared": {"W-rich": {"lowest of these sites": {"r²SCAN": "W site", "PBEsol": "W site", "RPBE": "W site", "optB86b-vdW": "W site"}, "each route's highest saddle over the guest on its lowest site, eV": {"as an interstitial": {"r²SCAN": 13.47, "PBEsol": 13.39, "RPBE": 12.88, "optB86b-vdW": 13.12}, "by W vacancies": {"r²SCAN": 10.43, "PBEsol": 10.75, "RPBE": 9.85, "optB86b-vdW": 10.45}}, "lowest of these routes": {"r²SCAN": "by W vacancies", "PBEsol": "by W vacancies", "RPBE": "by W vacancies", "optB86b-vdW": "by W vacancies"}}, "C-rich": {"lowest of these sites": {"r²SCAN": "W site", "PBEsol": "W site", "RPBE": "W site", "optB86b-vdW": "W site"}, "each route's highest saddle over the guest on its lowest site, eV": {"as an interstitial": {"r²SCAN": 13.93, "PBEsol": 13.88, "RPBE": 13.29, "optB86b-vdW": 13.61}, "by W vacancies": {"r²SCAN": 9.97, "PBEsol": 10.26, "RPBE": 9.45, "optB86b-vdW": 9.95}}, "lowest of these routes": {"r²SCAN": "by W vacancies", "PBEsol": "by W vacancies", "RPBE": "by W vacancies", "optB86b-vdW": "by W vacancies"}}}, "run_times": ["r²SCAN relaxation of the perfect supercell, in our DFT code (128 atoms): 47 s on 16 vCPUs (AMD EPYC).", "r²SCAN single points at the full cutoff, on the fine mesh with a search for lower electronic states, and on the coarse mesh, in our DFT code, 5 runs (128 to 129 atoms): 473 to 1,201 s each on 16 vCPUs (AMD EPYC, Intel Xeon).", "single points in PBEsol, RPBE, optB86b-vdW, in our DFT code, 3 runs (128 to 129 atoms): 138 to 353 s each on 8 vCPUs (AMD EPYC).", "relaxations of a reference crystal or molecule in each functional, in our DFT code, 8 runs (1 to 8 atoms): 5 to 17 s each on 8 vCPUs (AMD EPYC).", "a search for single sites' forms with the learned potential PET-OMat-S 1.0, which only proposes structures (128 atoms): 63 s on 4 vCPUs (AMD EPYC).", "r²SCAN relaxations of one site, in our DFT code (128 atoms): 204 s on 8 vCPUs (AMD EPYC).", "a search for forms and paths with the learned potential PET-OMat-S 1.0, which only proposes structures (129 atoms): 3,160 s on 8 vCPUs (Intel Xeon).", "a stretch of the search for the lowest path, which is many r²SCAN relaxations and elastic bands, in our DFT code, 7 runs (129 atoms): 995 to 3,598 s each on 16 vCPUs (AMD EPYC).", "single points in HSE06, in our DFT code (129 atoms): 43 s on one H200."]}